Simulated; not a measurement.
{"formula": "HfZrO4", "space_group": "P2_1", "property": "a dopant's or impurity's charge states, levels and formation energy", "of": {"defect": "interstitial Ti"}, "series": ["Guests between the atoms in HfZrO4 (P2_1)", "Ti between the atoms in different crystals"], "results": {"r²SCAN": {"method": {"name": "r²SCAN supercell at one k-point, searched from several starting structures in PBEsol, corrected for its size, and set against HSE06's band edges, with the energies of the states that are stable or nearly so from a larger supercell of 192 atoms", "program": "VASP 6.6.1 for the supercells and the alignment of the band edges, and our DFT code for the host's permittivities, gap in HSE06 and competing phases, with our own scripts for the search, the relaxations and the size correction", "known_error": "As it's run here, against 10 measured levels of interstitials (all in Si or Ge), this method was 0.08 eV off on average, or 7% of the gap (18% at worst), where guessing mid-gap is 27% off. Any that it didn't find in the gap (2) count as at its edge. That passed our mark. The tests of the method as it's run here weren't blind: the calculation, and our rules for which values count, were refined after results on those cases had been seen, though nothing was fitted to them. Formation energies were checked only for 8 interstitial 3d metals in Si, and were 0.43 eV (16%) from measured ones on average, and mostly too low.", "formation_energies": "They are VASP's, all lowered by 0.08 eV, which is our DFT code's difference from it on single points at a charge of +3, each with its own elements. That is because VASP's PAW files here are lighter."}, "values": {"host_band_gap_in_HSE06_eV": 5.71, "stable_charges": null, "transition_levels": [{"charges": "+4/+3", "above_valence_band_eV": null, "below_conduction_band_eV": null}, {"charges": "+3/+2", "above_valence_band_eV": 3.28, "below_conduction_band_eV": 2.42}, {"charges": "+2/+1", "above_valence_band_eV": 4.12, "below_conduction_band_eV": 1.59}, {"charges": "+1/0", "above_valence_band_eV": 4.28, "below_conduction_band_eV": 1.42}], "formation_energy_with_fermi_level_at_valence_band_top_eV": {"+4": null, "+3": -7.55, "+2": -4.26, "+1": -0.15, "0": 4.14}, "formation_energy_with_fermi_level_in_mid_gap_eV": null, "growth_for_these_energies": {"favours_the_defect": "most", "chemical_potentials_from_elements_at_0_K_eV": {"Ti": -0.28}, "in_equilibrium_with": ["the phases into which the crystal would decompose, in its place", "solid Ti₂O from the Materials Project", "solid ZrO (structure by analogy)", "solid ZrO₂ from the Materials Project"]}, "unpaired_electrons": {"+4": 0, "+3": 1, "+2": 2, "+1": 1, "0": 0}}, "bader_charges": {"method": "Bader's partition of r²SCAN's density in our DFT code, on VASP's structures and spins, in units of e. They are usually much smaller than formal charges.", "by_the_cell's_charge": {"+4": {"guest": 2.26, "nearest_neighbours": [{"element": "O", "count": 6, "mean_charge": -1.31, "in_the_perfect_crystal": -1.36}]}, "+3": {"guest": 1.97, "nearest_neighbours": [{"element": "O", "count": 6, "mean_charge": -1.34, "in_the_perfect_crystal": -1.36}]}, "+2": {"guest": 1.65, "nearest_neighbours": [{"element": "O", "count": 6, "mean_charge": -1.36, "in_the_perfect_crystal": -1.36}]}, "+1": {"guest": 1.46, "nearest_neighbours": [{"element": "O", "count": 6, "mean_charge": -1.37, "in_the_perfect_crystal": -1.36}]}, "0": {"guest": 1.21, "nearest_neighbours": [{"element": "O", "count": 7, "mean_charge": -1.37, "in_the_perfect_crystal": -1.36}]}}}, "second_code": {"method": "Our DFT code repeated the stable states in r²SCAN as single points on VASP's structures and spins, with its own PAW files and its own energies of the elements. It then searched each for a lower electronic state, with the spin free and the atoms held. The structures, the band edges, any change in a larger supercell and any hydrogen-like estimate are taken from the first calculation, so those aren't checked.", "levels_above_valence_band": {"(+3/+2)": {"VASP_eV": 3.28, "dft_eV": 3.28, "difference_as_percent_of_the_gap": -0.1}, "(+2/+1)": {"VASP_eV": 4.12, "dft_eV": 4.1, "difference_as_percent_of_the_gap": -0.4}, "(+1/0)": {"VASP_eV": 4.28, "dft_eV": 4.33, "difference_as_percent_of_the_gap": 0.8}}, "search_by_charge": {"+4": "It found no state more than 0.05 eV lower.", "+3": "It found no state more than 0.05 eV lower.", "+2": "It found no state more than 0.05 eV lower.", "+1": "It found no state more than 0.05 eV lower.", "0": "It found no state more than 0.05 eV lower."}}, "g0w0": {"method": "Our DFT code ran G₀W₀ from r²SCAN, without spin–orbit coupling, on the host's own cell, with a k-mesh of 3×3×3, and on the defect's closed shells, with the supercell's 96 sites and one k-point. A closed shell's quasiparticle gives the level with the atoms held, and our own code corrects that for the cell's size, taking its charge as a point. VASP's energy of the relaxation that follows is added where an electron leaves, and subtracted where one arrives. A level that takes several electrons at once is the mean of its steps. These levels weren't converged in the cell's size or checked against measurements, and a d or f level can depend strongly on the functional from which G₀W₀ starts.", "host's_gap_eV": 6.01, "levels": {"(+1/0)": {"r²SCAN's_level_as_percent_of_HSE06's_gap": 75, "G₀W₀'s_level_above_its_valence_band_eV": 4.43, "as_percent_of_its_gap": 74, "steps": [{"from_charge": 0, "to_charge": 1, "G₀W₀'s_level_with_the_atoms_held_eV": 3.67, "r²SCAN's_relaxation_energy_eV": 0.74, "change_in_a_larger_supercell_eV": 0.02}]}}}}, "HSE06": {"method": {"name": "HSE06 supercell at one k-point, with the atoms relaxed from where r²SCAN left them after a search in PBEsol, and corrected for its size, with r²SCAN's changes of energy in a larger supercell of 192 atoms", "program": "Our DFT code, after the semilocal runs in VASP 6.6.1, with our own scripts for the search, the relaxations and the size correction", "known_error": "As it's run here, against 9 measured levels of interstitials (all in Si or Ge), this method was 0.13 eV off on average, or 12% of the gap (28% at worst), where guessing mid-gap is 26% off. Any that it didn't find in the gap (2) count as at its edge. That missed our pass mark, since it lacked over a fifth of the levels. It gave no value for 1 more. The tests of the method as it's run here weren't blind: the calculation, and our rules for which values count, were refined after results on those cases had been seen, though nothing was fitted to them."}, "values": {"host_band_gap_eV": 5.74, "stable_charges": null, "transition_levels": [{"charges": "+4/+3", "above_valence_band_eV": null, "below_conduction_band_eV": null}, {"charges": "+3/+2", "above_valence_band_eV": 3.43, "below_conduction_band_eV": 2.3}, {"charges": "+2/+1", "above_valence_band_eV": 4.23, "below_conduction_band_eV": 1.51}, {"charges": "+1/0", "above_valence_band_eV": 4.52, "below_conduction_band_eV": 1.22}]}}, "DD-RSH-CAM": {"method": {"name": "DD-RSH-CAM supercell at one k-point, with the atoms relaxed from where r²SCAN left them after a search in PBEsol, and corrected for its size, with r²SCAN's changes of energy in a larger supercell of 192 atoms", "program": "Our DFT code, after the semilocal runs in VASP 6.6.1, with our own scripts for the search, the relaxations and the size correction", "known_error": "As it's run here, against 9 measured levels of interstitials (all in Si or Ge), this method was 0.23 eV off on average, or 20% of the gap (54% at worst), and mostly too high, where guessing mid-gap is 26% off. Any that it didn't find in the gap (2) count as at its edge. That missed our pass mark, since it lacked over a fifth of the levels. It gave no value for 1 more. The tests of the method as it's run here weren't blind: the calculation, and our rules for which values count, were refined after results on those cases had been seen, though nothing was fitted to them."}, "values": {"host_band_gap_eV": 6.72, "stable_charges": null, "transition_levels": [{"charges": "+4/+3", "above_valence_band_eV": null, "below_conduction_band_eV": null}, {"charges": "+3/+2", "above_valence_band_eV": 4.25, "below_conduction_band_eV": 2.47}, {"charges": "+2/+1", "above_valence_band_eV": 5.07, "below_conduction_band_eV": 1.65}, {"charges": "+1/0", "above_valence_band_eV": 5.34, "below_conduction_band_eV": 1.38}]}}}, "explaining_quantities": {"about": "These are for the first supercell, and the charges that came out stable, except those whose energy is only an estimate. Each functional relaxes from the last one's structure, and stops once it's predicted to gain under 8 meV more (16 in r²SCAN, after its first step), so distances may be a few hundredths of an Å off its own minimum, or still the last one's. One k-point can split bonds that should be equal, by as much as 6% for a soft centre in a narrow gap, and so a splitting of that size doesn't show a real distortion. A guest's move off its site may be false too. Orbitals are Kohn–Sham ones at the supercell's one k-point, which misses the band edges, and count from that functional's own valence-band top with no correction for the cell's charge, so they aren't transition levels. The nearest atoms needn't all be bonded.", "host_band_edges_on_r²SCAN's_structure_with_the_mean_potentials_aligned": {"r²SCAN": {"valence_band_top_eV": 0.0, "conduction_band_bottom_eV": 4.57}, "HSE06": {"conduction_band_bottom_eV": 4.98}}, "host_static_permittivity_in_r²SCAN_principal_values": [20.5, 24.6, 25.8], "r²SCAN": {"moments_and_shares": "within VASP's atomic spheres", "by_charge": {"+4": {"is_settled": false, "nearest_atoms_Å": {"O": [1.9, 1.9, 1.91, 1.96, 1.98]}, "largest_move_of_a_host_atom_Å": 0.87, "the_cell's_moment_μB": 0, "highest_filled_orbital": {"eV": -0.08, "percent_on_the_guest": 0}, "lowest_empty_orbital": {"eV": 3.27, "percent_on_the_guest": 69}}, "+3": {"is_settled": false, "nearest_atoms_Å": {"O": [1.92, 1.96, 1.96, 1.99, 2.01, 2.04]}, "largest_move_of_a_host_atom_Å": 0.79, "the_cell's_moment_μB": 1, "moment_on_the_guest_μB": 0.64, "highest_filled_orbital": {"eV": 2.29, "percent_on_the_guest": 62}, "lowest_empty_orbital": {"eV": 3.61, "percent_on_the_guest": 70}}, "+2": {"is_settled": false, "nearest_atoms_Å": {"O": [2.01, 2.01, 2.04, 2.14, 2.18]}, "largest_move_of_a_host_atom_Å": 0.42, "the_cell's_moment_μB": 2, "highest_filled_orbital": {"eV": 2.63, "percent_on_the_guest": 66}, "lowest_empty_orbital": {"eV": 3.84, "percent_on_the_guest": 40}}, "+1": {"is_settled": false, "nearest_atoms_Å": {"O": [1.95, 2.06, 2.07, 2.09, 2.2, 2.21]}, "largest_move_of_a_host_atom_Å": 0.35, "the_cell's_moment_μB": 1, "moment_on_the_guest_μB": 0.66, "highest_filled_orbital": {"eV": 3.13, "percent_on_the_guest": 46}, "lowest_empty_orbital": {"eV": 4.04, "percent_on_the_guest": 41}}, "0": {"is_settled": false, "nearest_atoms_Å": {"O": [2.03, 2.1, 2.13, 2.23, 2.23, 2.32, 2.43]}, "largest_move_of_a_host_atom_Å": 0.58, "the_cell's_moment_μB": 0, "highest_filled_orbital": {"eV": 3.18, "percent_on_the_guest": 51}, "lowest_empty_orbital": {"eV": 4.46, "percent_on_the_guest": 7}}}}, "HSE06": {"moments_and_shares": "Hirshfeld's and Voronoi's, in our DFT code", "by_charge": {"+4": {"is_settled": false, "nearest_atoms_Å": {"O": [1.88, 1.88, 1.9, 1.91, 1.97]}, "largest_move_of_a_host_atom_Å": 0.89, "the_cell's_moment_μB": 0, "highest_filled_orbital": {"eV": -0.08, "percent_on_the_guest": 0}, "lowest_empty_orbital": {"eV": 4.6, "percent_on_the_guest": 53}}, "+3": {"is_settled": false, "nearest_atoms_Å": {"O": [1.92, 1.95, 1.95, 1.98, 2.01, 2.02]}, "largest_move_of_a_host_atom_Å": 0.79, "the_cell's_moment_μB": 1, "moment_on_the_guest_μB": 0.65, "highest_filled_orbital": {"eV": 2.4, "percent_on_the_guest": 57}, "lowest_empty_orbital": {"eV": 5.09, "percent_on_the_guest": 47}}, "+2": {"is_settled": false, "nearest_atoms_Å": {"O": [2.01, 2.01, 2.03, 2.13, 2.17]}, "largest_move_of_a_host_atom_Å": 0.43, "the_cell's_moment_μB": 2, "highest_filled_orbital": {"eV": 2.83, "percent_on_the_guest": 59}, "lowest_empty_orbital": {"eV": 5.15, "percent_on_the_guest": 26}}, "+1": {"is_settled": false, "nearest_atoms_Å": {"O": [1.95, 2.06, 2.06, 2.09, 2.19, 2.2]}, "largest_move_of_a_host_atom_Å": 0.34, "the_cell's_moment_μB": 1, "moment_on_the_guest_μB": 0.63, "highest_filled_orbital": {"eV": 3.65, "percent_on_the_guest": 40}, "lowest_empty_orbital": {"eV": 5.37, "percent_on_the_guest": 26}}, "0": {"is_settled": false, "nearest_atoms_Å": {"O": [2.03, 2.09, 2.13, 2.21, 2.22, 2.32, 2.41]}, "largest_move_of_a_host_atom_Å": 0.57, "the_cell's_moment_μB": 0, "highest_filled_orbital": {"eV": 3.7, "percent_on_the_guest": 45}, "lowest_empty_orbital": {"eV": 5.62, "percent_on_the_guest": 4}}}}, "DD-RSH-CAM": {"moments_and_shares": "Hirshfeld's and Voronoi's, in our DFT code", "by_charge": {"+4": {"is_settled": false, "nearest_atoms_Å": {"O": [1.87, 1.89, 1.9, 1.91, 1.95]}, "largest_move_of_a_host_atom_Å": 0.85, "the_cell's_moment_μB": 0, "highest_filled_orbital": {"eV": -0.08, "percent_on_the_guest": 0}, "lowest_empty_orbital": {"eV": 5.75, "percent_on_the_guest": 49}}, "+3": {"is_settled": false, "nearest_atoms_Å": {"O": [1.92, 1.95, 1.96, 1.98, 2.01, 2.02]}, "largest_move_of_a_host_atom_Å": 0.76, "the_cell's_moment_μB": 1, "moment_on_the_guest_μB": 0.69, "highest_filled_orbital": {"eV": 2.3, "percent_on_the_guest": 60}, "lowest_empty_orbital": {"eV": 6.3, "percent_on_the_guest": 26}}, "+2": {"is_settled": false, "nearest_atoms_Å": {"O": [2.01, 2.02, 2.02, 2.13, 2.14]}, "largest_move_of_a_host_atom_Å": 0.42, "the_cell's_moment_μB": 2, "moment_on_the_guest_μB": 1.25, "highest_filled_orbital": {"eV": 2.9, "percent_on_the_guest": 61}, "lowest_empty_orbital": {"eV": 6.25, "percent_on_the_guest": 20}}, "+1": {"is_settled": false, "nearest_atoms_Å": {"O": [1.95, 2.06, 2.07, 2.09, 2.17, 2.19]}, "largest_move_of_a_host_atom_Å": 0.31, "the_cell's_moment_μB": 1, "moment_on_the_guest_μB": 0.71, "highest_filled_orbital": {"eV": 4.14, "percent_on_the_guest": 37}, "lowest_empty_orbital": {"eV": 6.47, "percent_on_the_guest": 21}}, "0": {"is_settled": false, "nearest_atoms_Å": {"O": [2.03, 2.09, 2.14, 2.2, 2.21, 2.31, 2.41]}, "largest_move_of_a_host_atom_Å": 0.53, "the_cell's_moment_μB": 0, "highest_filled_orbital": {"eV": 4.08, "percent_on_the_guest": 45}, "lowest_empty_orbital": {"eV": 6.64, "percent_on_the_guest": 3}}}}}, "structure": {"host": {"relaxed_in": "r²SCAN", "relaxed_by": "our DFT code", "cell": {"a": 5.051, "b": 5.078, "c": 5.266, "beta": 90.03}, "sites": [["Hf", "2a", 0.2324, 0, 0.032], ["Zr", "2a", 0.234, 0.501, 0.4687], ["O", "2a", 0.0368, 0.2497, 0.7328], ["O", "2a", 0.0386, 0.7501, 0.7708], ["O", "2a", 0.428, 0.1385, 0.3663], ["O", "2a", 0.4337, 0.6431, 0.1328]], "starting_structure": "an ordered model of a disordered alloy, made by putting other elements into a structure from the Materials Project or the Crystallography Open Database and relaxing it with the learned potential PET-OMat"}, "defect_in_r²SCAN": {"supercell_vectors_Å": [[-0.005, 0.0, 10.532], [10.099, 0.0, 5.265], [-0.002, 10.155, 5.266]], "the_16_nearest_atoms_from_the_guest_by_charge_Å": {"+4, not settled": [["O", 1.24, 1.43, 0.15], ["O", -1.27, 0.75, 1.2], ["O", 1.2, -0.92, 1.16], ["O", -0.91, 0.94, -1.42], ["O", 1.05, -0.94, -1.36], ["O", -1.37, -1.43, -0.12], ["Zr", 0.12, -0.07, 2.8], ["Hf", -2.74, 0.15, -0.73], ["Hf", 2.78, 0.09, -0.69], ["Hf", -0.09, -2.78, -1.02], ["Hf", 0.24, 2.82, -1.1], ["O", 1.53, 1.42, -2.31], ["Zr", 0.16, 0.1, -3.26], ["O", -0.87, -1.74, -2.72], ["O", -0.91, -1.86, 2.68], ["O", -1.43, 3.44, -0.1]], "+3, not settled": [["O", 1.21, 1.47, 0.27], ["O", -1.35, -1.42, -0.07], ["O", -0.93, 1.01, -1.41], ["O", 1.11, -0.93, -1.37], ["O", 1.38, -0.92, 1.14], ["O", -1.45, 0.82, 1.18], ["Zr", 0.15, 0.04, 2.59], ["Hf", -2.73, 0.24, -0.63], ["Hf", 2.77, 0.09, -0.58], ["Hf", -0.05, -2.75, -0.98], ["Hf", 0.25, 2.85, -1.04], ["O", 1.51, 1.47, -2.24], ["Zr", 0.17, 0.14, -3.21], ["O", -0.85, -1.71, -2.67], ["O", -0.89, -1.75, 2.69], ["O", -1.42, 3.51, -0.05]], "+2, not settled": [["O", -0.92, 1.11, -1.3], ["O", 1.37, -0.93, 1.13], ["O", -1.38, -1.45, 0.11], ["O", 1.2, 1.53, 0.6], ["O", -1.43, 0.92, 1.3], ["O", 1.36, -0.91, -1.44], ["Zr", 0.26, 0.26, 2.56], ["Hf", 0.16, -2.55, -0.8], ["Hf", -2.69, 0.32, -0.39], ["Hf", 2.75, 0.23, -0.34], ["O", 1.55, 1.55, -1.97], ["Hf", 0.28, 2.92, -0.77], ["O", -0.76, -1.62, -2.49], ["Zr", 0.23, 0.25, -3.06], ["O", -0.76, -1.56, 2.86], ["O", 1.28, -3.53, 0.62]], "+1, not settled": [["O", -0.93, 1.16, 1.27], ["O", 1.21, 1.47, -0.8], ["O", 1.3, -1.05, -1.21], ["O", -1.41, -1.51, -0.3], ["O", -1.36, 0.93, -1.46], ["O", 1.4, -0.97, 1.4], ["Zr", 0.22, -2.55, 0.58], ["Zr", -2.61, 0.25, 0.24], ["Hf", 0.27, 0.2, -2.63], ["Zr", 2.71, 0.18, 0.19], ["O", 1.54, 1.5, 1.83], ["O", -0.81, -1.58, 2.33], ["Hf", 0.23, 0.21, 2.92], ["Zr", 0.25, 2.9, 0.63], ["O", -0.8, -1.57, -3.0], ["O", -1.45, 3.51, -0.32]], "0, not settled": [["O", -1.19, 1.16, 1.17], ["O", 1.17, 1.35, -1.1], ["O", 1.17, -1.19, -1.33], ["O", -1.5, -1.55, -0.55], ["O", 1.4, -1.17, 1.29], ["O", -1.42, 0.93, -1.59], ["O", 1.35, 1.32, 1.52], ["Zr", 0.15, -2.61, 0.28], ["Zr", 2.63, 0.05, -0.04], ["Zr", -2.69, 0.16, 0.05], ["Hf", 0.07, 0.1, 2.7], ["Hf", 0.19, 0.11, -2.72], ["Zr", 0.08, 2.72, 0.35], ["O", -0.95, -1.62, 2.05], ["O", -0.9, -1.64, -3.21], ["O", -1.57, 3.47, -0.59]]}}}, "notes": {"on all the methods": ["Charges from +4 to 0 were calculated, in a supercell of 96 atoms whose images lie 10.5 Å apart. There, at one mean-value k-point, away from Γ, VASP relaxed 115 defect structures with PBEsol, and then, with r²SCAN, the best at each charge that the defect held. A relaxation stops, often at its first step in the second functional, once it is predicted to gain under 4 meV more in the first or 8 meV in the second (16 after its first step), and that gain is counted. One that runs out of steps may have up to 50 meV left. The size correction (after Kumagai and Oba) uses a static permittivity of 20 to 26 by axis. Of the structures in PBEsol, 60 began from random places, at charges of +4, +3, +2, +1 and 0, and one of these came to no usable end. Where PBEsol left other forms near the best there, the lowest few were relaxed in r²SCAN too. Last, six in PBEsol began from the best structure of a nearby charge. That stage found no clearly lower state that is counted. Since the first supercell's size can decide between close structures, five more of them, at charges of +4, +3 and +1, were relaxed in r²SCAN in a larger one too. No clearly lower state came of that.", "Only its likeliest places and some random ones were calculated, so a lower one may have been missed.", "A guest that takes a host atom's site, and leaves that atom between the others, can count as this defect too, but the search often misses such forms. The values aren't compared with those of the two as separate defects, which may cost less.", "Only the nearest neighbours are listed, so longer bonds may be left out.", "Every value leaves out spin–orbit coupling, which in r²SCAN narrows the host's gap by 0.03 eV (1%).", "The host was relaxed with its symmetry kept. On a coarser k-mesh that both codes took, VASP's gap with the supercell's PAW files differs from our DFT code's in HSE06 by −0.027 eV (−0.5%), and in DD-RSH-CAM by −0.045 eV (−0.7%). The conduction-band bottom is set by our DFT code's gap, so depths below it from VASP's cells would change by as much against VASP's own.", "DD-RSH-CAM's share of exact exchange comes from the electronic permittivity in r²SCAN, and wasn't made self-consistent. Fitted to the screening in the random-phase approximation on r²SCAN's bands, its inverse range is 1.51 Å⁻¹.", "The search can still miss a lower structure. In 91 settled defects of a random sample, twelve further random starting structures at each charge that they held lowered the least energy at some Fermi level by over 0.1 eV in 11, in r²SCAN's first supercell. The median of those falls was 0.4 eV (17% of the gap), and the largest 1.9 eV. Counting unstable charges too, 27 of 424 states fell by over 0.1 eV. This record's values include no such further random structures.", "To scale any error here, 0.1 eV is 1.8% of this crystal's gap in HSE06. The tests and other runs of ours that the methods' notes cite mostly used earlier builds of the programs."], "on r²SCAN": ["Aligned by the mean electrostatic potential, HSE06's valence-band top lies 0.73 eV below r²SCAN's, and its conduction-band bottom 0.41 eV above r²SCAN's, whose gap is 4.57 eV with the supercell's settings. Unless it is said below, a deep level stays put while those edges move, so its depth changes by that edge's shift.", "With r²SCAN, VASP also relaxed the states that are stable or nearly so in a larger supercell, of 192 atoms whose images lie 14.3 Å apart, and corrected them likewise. That changed their energies by +0.66 eV at +4, +0.25 eV at +3, +0.04 eV at +2, −0.01 eV at +1 and +0.01 eV at 0. The results include those changes, while the structures and the relaxation that follows a capture are the first cell's. Any other charge takes the change of the nearest one that was repeated. Counting from the valence-band top, the first cell alone gave (+4/+3) at 3.07 eV; (+3/+2) at 3.50 eV; (+2/+1) at 4.16 eV; (+1/0) at 4.26 eV. Not all of that is settled. A still larger cell might move (+4/+3), (+3/+2) and the formation energy by up to as much again, either way.", "At a charge of +4, it has 6 O at 1.90 to 1.98 Å, and 3 O atoms have moved 0.7 to 0.9 Å off their sites. At a charge of +3, with one unpaired electron and 69% of the atoms' spin on one Ti, it has 6 O at 1.92 to 2.04 Å, and 3 O atoms have moved 0.6 to 0.8 Å off their sites. At a charge of +1, with one unpaired electron and 63% of the atoms' spin on one Ti, it has 6 O at 1.95 to 2.21 Å. At a charge of 0, it has 7 O at 2.03 to 2.43 Å.", "These energies put the crystal 19 meV per atom above its competing phases of other formulas, which is within the functional's error, so it is taken as level with them, which narrows the chemical potentials' range or fixes them. From its element at 0 K, whatever else that would form, it costs 0.28 eV less.", "The following capture's numbers are only for information, and aren't settled, since the energy of one of its two charges isn't. At a charge of +4 the defect can capture an electron from the conduction-band bottom, which frees 3.04 eV. Of that relaxation, 0.22 eV is the correction for the cell's size, mostly for the ions' polarisation beyond it. The motion and its forces are only those within the cell. By the forces that set off that motion, the phonons' mean energy is 64 meV, and so the Huang–Rhys factor is 17. That makes the band 0.62 eV wide at half its height in the cold, and 0.68 eV at 300 K. The two states' parabolas cross 0.86 eV up, which is the classical barrier to capture without light. Any error in HSE06's gap passes into these energies.", "Where Ti has a partly filled d or f shell, its levels are less sure, since r²SCAN misplaces such a shell. At a charge of +4 the search's last stage found a form 0.4 eV lower in PBEsol. It isn't counted, since it moved atoms too far out for this cell, may have distorted the crystal as a whole, or didn't settle in r²SCAN, so such a state isn't ruled out, and the energy and levels at that charge may be off by as much. No run was made at a negative charge, since the search stops where PBEsol shows no level of the defect's own for more electrons, so such a state isn't ruled out.", "At a charge of +4 a lower form was found that couldn't be counted, so its energy and levels aren't settled. That charge may be the lowest in mid-gap, so the energy there isn't settled.", "These numbers aren't settled, and are only for information. The charges that came out stable are +4, +3, +2, +1 and 0. With the Fermi level at the valence-band top, the formation energy came out at −10.22 eV at a charge of +4. Counted from the valence-band top, the runs put the level (+4/+3) at 2.67 eV. In mid-gap the formation energy came out at 1.01 eV.", "O₂ is taken as no richer than at 1000 K and 1 bar, and all else is at 0 K. With the Fermi level less than 2.52 eV above the valence-band top its energy is below zero, so it would form until it had pushed the Fermi level back.", "The charge +1 is stable by only 0.08 eV, which is within this method's error, so it may not be stable at all. HSE06 often makes so wide a gap too narrow, by a few tenths of an eV or, in the widest, by over 2 eV, so levels may lie further from one edge or both than is given, and one just inside the true gap may be missed. The edges' error also passes into the formation energies of charged states, and of those with a shallow or localised carrier.", "The chemical potentials rest on energies at 0 K in r²SCAN, by our DFT code, of the elements, the host and any competing phases, each relaxed within its symmetry and searched for lower magnetic states in small cells. Those phases were picked from lists of known and predicted crystals by earlier calculations and learned potentials' estimates, so one may have been missed. Unmeasured cells that seem to be only the host with a little of the guest weren't counted."], "on HSE06": ["Our DFT code then relaxed the perfect cell and six of the defect's structures in HSE06, on the same lattice. The perfect cell's atoms moved by up to 0.02 Å, which gained 0.13 eV, and the defect's structures were given the same moves beforehand. The valence-band top and the gap of 5.74 eV are HSE06's by our DFT code for the crystal's own cell, whose atoms were relaxed likewise, but on a k-mesh and with its symmetry kept. That widened the gap by 0.03 eV.", "The study in r²SCAN has these doubts. At a charge of +4 a lower form was found that couldn't be counted, so its energy and levels aren't settled. That charge may be the lowest in mid-gap, so the energy there isn't settled. The hybrid started only from its structures, so a level beside a charge of +4 isn't settled here either.", "At each structure's end our DFT code searched for a lower electronic state, with the net spin free. The atoms were held in that search, so it can miss a state that is lower only once they have moved. For the states that count it found none more than 0.03 eV lower.", "With r²SCAN, VASP also relaxed the states that are stable or nearly so in a larger supercell, of 192 atoms whose images lie 14.3 Å apart, and corrected them likewise. That changed their energies by +0.66 eV at +4, +0.25 eV at +3, +0.04 eV at +2, −0.01 eV at +1 and +0.01 eV at 0. HSE06 wasn't run in that cell, and its energies at those charges are given the same changes. A still larger cell might move a level by up to as much again, either way. Any other charge takes the change of the nearest one that was repeated.", "As the Fermi level rises through the gap, the defect's charge seems to go from +4 to +3, then +2, then +1, then 0. (+4/+3) isn't settled, and came out 2.61 eV above the valence-band top and 3.13 eV below the conduction-band bottom. (+3/+2) lies 3.43 eV above the valence-band top and 2.30 eV below the conduction-band bottom. (+2/+1) lies 4.23 eV above the valence-band top and 1.51 eV below the conduction-band bottom. (+1/0) lies 4.52 eV above the valence-band top and 1.22 eV below the conduction-band bottom. No negative state was found to be stable in the gap.", "Counting from the valence-band top, the study from r²SCAN's energies, in HSE06's gap of 5.71 eV on r²SCAN's structure, has (+4/+3) at 2.67 eV; (+3/+2) at 3.28 eV; (+2/+1) at 4.12 eV; (+1/0) at 4.28 eV. Not all of that study's levels are settled.", "At a charge of +4, it has 6 O at 1.88 to 1.97 Å, and 3 O atoms have moved 0.7 to 0.9 Å off their sites. At a charge of +3, with one unpaired electron and 65% of the atoms' spin on one Ti, it has 6 O at 1.92 to 2.02 Å, and 2 O atoms have moved 0.6 to 0.8 Å off their sites. At a charge of +1, with one unpaired electron and 57% of the atoms' spin on one Ti, it has 6 O at 1.95 to 2.20 Å. At a charge of 0, it has 7 O at 2.03 to 2.41 Å.", "The defect's own relaxation in HSE06 gained 0.05 eV at +4, 0.04 eV at +3, 0.02 eV at +2, 0.02 eV at +1 and 0.01 eV at 0.", "The following capture's numbers are only for information, and aren't settled, since its level isn't. At a charge of +4 the defect can capture an electron from the conduction-band bottom, which frees 3.13 eV. Of that relaxation, 0.24 eV is the correction for the cell's size, mostly for the ions' polarisation beyond it. The motion and its forces are only those within the cell. By the forces that set off that motion, the phonons' mean energy is 71 meV, and so the Huang–Rhys factor is 17. That makes the band 0.69 eV wide at half its height in the cold, and 0.73 eV at 300 K. The two states' parabolas cross 0.78 eV up, which is the classical barrier to capture without light. Any error in HSE06's gap passes into these energies.", "Where Ti has a partly filled d or f shell, its levels are less sure, since its starting structures and spins come from semilocal functionals, and a hybrid too can misplace such a shell. At a charge of +4 the search's last stage found a form 0.4 eV lower in PBEsol. It isn't counted, since it moved atoms too far out for this cell, may have distorted the crystal as a whole, or didn't settle in r²SCAN, so such a state isn't ruled out, and the energy and levels at that charge may be off by as much. No run was made at a negative charge, since the search stops where PBEsol shows no level of the defect's own for more electrons, so such a state isn't ruled out.", "HSE06 often makes so wide a gap too narrow, by a few tenths of an eV or, in the widest, by over 2 eV, so levels may lie further from one edge or both than is given, and one just inside the true gap may be missed."], "on DD-RSH-CAM": ["Our DFT code then relaxed the perfect cell and six of the defect's structures in DD-RSH-CAM, on the same lattice. The perfect cell's atoms moved by up to 0.06 Å, which gained 0.25 eV, and the defect's structures were given the same moves beforehand. The valence-band top and the gap of 6.72 eV are DD-RSH-CAM's by our DFT code for the crystal's own cell, whose atoms were relaxed likewise, but on a k-mesh and with its symmetry kept. That widened the gap by 0.06 eV. DD-RSH-CAM's share of exact exchange falls from 100% at short range to 20% at long range, which is the inverse of the crystal's electronic permittivity, and is half way between at 0.3 Å. Where a band edge is made of d levels whose shell isn't full, DD-RSH-CAM's gap can be far too wide: by 1 to 3 eV in the monoxides from MnO to NiO (Liu et al., 2020, J. Phys.: Condens. Matter 32, 015502). In our tests it is 0.7 eV too wide in TiO₂, whose shell is empty, and in LiCoO₂, whose cobalt has no moment, it is 6.5 eV where HSE06 gives 4.2.", "The study in r²SCAN has these doubts. At a charge of +4 a lower form was found that couldn't be counted, so its energy and levels aren't settled. That charge may be the lowest in mid-gap, so the energy there isn't settled. The hybrid started only from its structures, so a level beside a charge of +4 isn't settled here either.", "At each structure's end our DFT code searched for a lower electronic state, with the net spin free. The atoms were held in that search, so it can miss a state that is lower only once they have moved. For the states that count it found none more than 0.03 eV lower.", "With r²SCAN, VASP also relaxed the states that are stable or nearly so in a larger supercell, of 192 atoms whose images lie 14.3 Å apart, and corrected them likewise. That changed their energies by +0.66 eV at +4, +0.25 eV at +3, +0.04 eV at +2, −0.01 eV at +1 and +0.01 eV at 0. DD-RSH-CAM wasn't run in that cell, and its energies at those charges are given the same changes. A still larger cell might move a level by up to as much again, either way. Any other charge takes the change of the nearest one that was repeated.", "As the Fermi level rises through the gap, the defect's charge seems to go from +4 to +3, then +2, then +1, then 0. (+4/+3) isn't settled, and came out 3.21 eV above the valence-band top and 3.51 eV below the conduction-band bottom. (+3/+2) lies 4.25 eV above the valence-band top and 2.47 eV below the conduction-band bottom. (+2/+1) lies 5.07 eV above the valence-band top and 1.65 eV below the conduction-band bottom. (+1/0) lies 5.34 eV above the valence-band top and 1.38 eV below the conduction-band bottom. No negative state was found to be stable in the gap.", "Counting from the valence-band top, the study from r²SCAN's energies, in HSE06's gap of 5.7 eV, has (+4/+3) at 2.67 eV; (+3/+2) at 3.28 eV; (+2/+1) at 4.12 eV; (+1/0) at 4.28 eV. That puts (+4/+3) 3.04 eV, (+3/+2) 2.42 eV, (+2/+1) 1.59 eV and (+1/0) 1.42 eV below HSE06's conduction-band bottom. Not all of that study's levels are settled.", "At a charge of +4, it has 6 O at 1.87 to 1.95 Å, and 3 O atoms have moved 0.7 to 0.9 Å off their sites. At a charge of +3, with one unpaired electron and 69% of the atoms' spin on one Ti, it has 6 O at 1.92 to 2.02 Å, and 3 O atoms have moved 0.6 to 0.8 Å off their sites. At a charge of +1, with one unpaired electron and 61% of the atoms' spin on one Ti, it has 6 O at 1.95 to 2.19 Å. At a charge of 0, it has 7 O at 2.03 to 2.41 Å.", "The defect's own relaxation in DD-RSH-CAM gained 0.17 eV at +4, 0.13 eV at +3, 0.06 eV at +2, 0.07 eV at +1 and 0.05 eV at 0.", "The following capture's numbers are only for information, and aren't settled, since its level isn't. At a charge of +4 the defect can capture an electron from the conduction-band bottom, which frees 3.51 eV. Of that relaxation, 0.24 eV is the correction for the cell's size, mostly for the ions' polarisation beyond it. The motion and its forces are only those within the cell. By the forces that set off that motion, the phonons' mean energy is 74 meV, and so the Huang–Rhys factor is 17. That makes the band 0.71 eV wide at half its height in the cold, and 0.75 eV at 300 K. The two states' parabolas cross 1.1 eV up, which is the classical barrier to capture without light. Any error in DD-RSH-CAM's gap passes into these energies.", "Where Ti has a partly filled d or f shell, its levels are less sure, since its starting structures and spins come from semilocal functionals, and a hybrid too can misplace such a shell. At a charge of +4 the search's last stage found a form 0.4 eV lower in PBEsol. It isn't counted, since it moved atoms too far out for this cell, may have distorted the crystal as a whole, or didn't settle in r²SCAN, so such a state isn't ruled out, and the energy and levels at that charge may be off by as much. No run was made at a negative charge, since the search stops where PBEsol shows no level of the defect's own for more electrons, so such a state isn't ruled out."]}, "run_times": ["HSE06 single point, with a search for lower states, in our DFT code, 2 runs (96 to 97 atoms): 774 to 2,037 s each on 8 vCPUs (AMD EPYC, Intel Xeon).", "HSE06 relaxation, with a search for lower states, in our DFT code, 7 runs (96 to 97 atoms): 505 to 6,635 s each on 8 vCPUs (AMD EPYC, Intel Xeon).", "HSE06 band edges of the host in our DFT code (12 atoms): 17 s on 16 vCPUs (AMD EPYC).", "HSE06 relaxation of the host's own cell in our DFT code (12 atoms): 60 s on 8 vCPUs (Intel Xeon).", "HSE06 band edges of the host in our DFT code (12 atoms): 54 s on 8 vCPUs (Intel Xeon).", "DD-RSH-CAM single point, with a search for lower states, in our DFT code, 2 runs (96 to 97 atoms): 1,252 to 2,794 s each on 8 vCPUs (AMD EPYC, Intel Xeon).", "DD-RSH-CAM relaxation, with a search for lower states, in our DFT code, 7 runs (96 to 97 atoms): 1,147 to 13,944 s each on 8 vCPUs (AMD EPYC, Intel Xeon).", "DD-RSH-CAM band edges of the host in our DFT code (12 atoms): 31 s on 16 vCPUs (AMD EPYC).", "DD-RSH-CAM relaxation of the host's own cell in our DFT code (12 atoms): 119 s on 8 vCPUs (AMD EPYC).", "DD-RSH-CAM band edges of the host in our DFT code (12 atoms): 67 s on 8 vCPUs (AMD EPYC).", "HSE06 single point of a reference in our DFT code (2 atoms): 37 s on 8 vCPUs (AMD EPYC).", "r²SCAN single point, with a search for lower states, in our DFT code, 6 runs (96 to 97 atoms): 56 to 351 s each on 8 vCPUs (AMD EPYC, Intel Xeon).", "r²SCAN single point of a reference in our DFT code (2 atoms): 6 s on 8 vCPUs (AMD EPYC).", "G₀W₀ of the host in our DFT code (12 atoms): 27 s on 16 vCPUs (AMD EPYC).", "G₀W₀ of a doped supercell in our DFT code, 2 runs (97 atoms): 83 to 178 s each on 16 vCPUs (Intel Xeon)."]}